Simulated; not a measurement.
{"formula": "KZnF3", "space_group": "Pm-3m", "property": "phonon spectrum", "method": {"name": "harmonic phonons by finite displacements in r²SCAN", "program": "The DFT code for the forces and phonopy 4.13 for the interpolation, with our own scripts for the force constants and sums", "known_error": "In our tests of r²SCAN on insulators without moments, the highest optical frequency at Γ, without any longitudinal shift, was typically 1.3% from the measured one (91 crystals) and the entropy at 298 K 1.2% (62), with nine in ten within about 6 and 4%, but one soft polar mode was 30% too low."}, "notes": ["The force constants are from frozen waves at 14 distinct wavevectors, on a superlattice that is at least 22 Å across.", "The LO–TO splitting is from Born charges and ε∞ found by perturbation theory with r²SCAN.", "The optical frequencies at Γ are without the shift of the longitudinal modes.", "The sums over the modes are given whether or not the crystal survives to each temperature, and leave out anharmonicity and thermal expansion.", "An instability between the calculated wavevectors could be missed, as could a weak one to a uniform strain.", "The Debye temperature is that of a Debye spectrum with the same mean frequency, and can lie far from the usual one, which rests on the sound waves.", "The dispersion's lines are in the reciprocal axes of the conventional cell, and run from Γ up to the wave that doubles the primitive cell. A point with * is interpolated, which is least sure for the lowest branches, and can make a real mode imaginary. At ζ = 0 the longitudinal modes have their shift for that direction.", "The remaining notes are on the crystal's structure and ground state.", "The gap of a halide in r²SCAN is typically 25 to 35% too narrow, by our tests."], "structure": {"cell": {"a": 4.046}, "sites": [["K", "1a", 0, 0, 0], ["Zn", "1b", 0.5, 0.5, 0.5], ["F", "3c", 0, 0.5, 0.5]], "relaxed_in": "r²SCAN", "starting_structure": "a measured one from the Crystallography Open Database"}, "values": {"has_imaginary_modes": false, "highest_frequency_cm-1": 535, "optical_frequencies_at_gamma_cm-1": [132, 132, 132, 159, 159, 159, 190, 190, 190, 425, 425, 425], "highest_longitudinal_frequency_at_gamma_cm-1": 497, "frequencies_at_zone_boundary_cm-1": {"R": [61, 61, 61, 133, 133, 133, 240, 240, 240, 246, 246, 246, 284, 284, 535], "M": [65, 111, 122, 122, 127, 177, 177, 178, 178, 264, 266, 266, 285, 417, 501], "X": [93, 93, 111, 111, 158, 169, 177, 177, 182, 182, 189, 306, 421, 421, 452]}, "dispersion_cm-1": {"(ζ, 0, 0)": {"ζ = 0": [0, 0, 0, 132, 132, 144, 159, 159, 159, 190, 190, 286, 425, 425, 497], "ζ = 1/8*": [31, 31, 60, 130, 130, 153, 161, 161, 161, 190, 190, 286, 425, 425, 492], "ζ = 1/4": [58, 58, 109, 126, 126, 164, 166, 166, 173, 188, 188, 289, 423, 423, 478], "ζ = 3/8*": [81, 81, 118, 118, 144, 167, 172, 172, 185, 185, 187, 298, 422, 422, 461], "ζ = 1/2": [93, 93, 111, 111, 158, 169, 177, 177, 182, 182, 189, 306, 421, 421, 452]}, "(ζ, ζ, 0)": {"ζ = 0": [0, 0, 0, 132, 132, 144, 159, 159, 159, 190, 190, 286, 425, 425, 497], "ζ = 1/8*": [43, 47, 81, 129, 138, 145, 155, 162, 169, 190, 197, 286, 411, 424, 498], "ζ = 1/4": [82, 83, 124, 131, 132, 152, 153, 169, 186, 195, 223, 286, 369, 421, 499], "ζ = 3/8*": [86, 107, 118, 121, 127, 166, 173, 176, 182, 234, 253, 281, 315, 418, 500], "ζ = 1/2": [65, 111, 122, 122, 127, 177, 177, 178, 178, 264, 266, 266, 285, 417, 501]}, "(ζ, ζ, ζ)": {"ζ = 0": [0, 0, 0, 132, 132, 144, 159, 159, 159, 190, 190, 286, 425, 425, 497], "ζ = 1/8": [55, 55, 98, 136, 136, 138, 149, 169, 169, 198, 198, 286, 410, 410, 503], "ζ = 1/4": [94, 94, 122, 123, 132, 132, 177, 191, 191, 223, 223, 279, 367, 367, 518], "ζ = 3/8": [84, 89, 89, 125, 129, 129, 221, 221, 221, 242, 242, 262, 313, 313, 530], "ζ = 1/2": [61, 61, 61, 133, 133, 133, 240, 240, 240, 246, 246, 246, 284, 284, 535]}}, "density_of_states": {"bin_width_cm-1": 40, "percent_of_modes": [0, 3, 15, 23, 16, 12, 5, 7, 3, 4, 5, 0, 5, 1]}, "mean_frequency_cm-1": 215, "mean_frequency_by_element_cm-1": {"K": 128, "Zn": 201, "F": 248}, "debye_temperature_of_the_mean_frequency_K": 412, "widest_gap_cm-1": 27, "branch_groups": [{"branches": 14, "range_cm-1": [0, 425], "kinetic_energy_percent": {"F": 58, "K": 21, "Zn": 21}}, {"branches": 1, "range_cm-1": [452, 535], "kinetic_energy_percent": {"F": 93}}], "zero_point_energy_meV_per_atom": 40.0, "vibrational_free_energy_meV_per_atom": {"50 K": 40, "100 K": 37, "200 K": 22, "298 K": -4, "600 K": -122, "1000 K": -338}, "vibrational_entropy_J_per_K_mol_atoms": {"50 K": 2.1, "100 K": 8.6, "200 K": 20.3, "298 K": 28.9, "600 K": 45.3, "1000 K": 57.8}, "isochoric_heat_capacity_J_per_K_mol_atoms": {"50 K": 5.4, "100 K": 13.3, "200 K": 20.1, "298 K": 22.4, "600 K": 24.3, "1000 K": 24.7}, "isochoric_specific_heat_at_298_K_J_per_g_K": 0.694, "mean_on_site_force_constant_N_per_m": {"K": 41, "Zn": 185, "F": 88}, "rms_displacement_along_one_axis_at_298_K_Å": {"K": 0.118, "Zn": 0.077, "F": 0.123}, "rms_displacement_along_one_axis_at_0_K_Å": {"K": 0.06, "Zn": 0.04, "F": 0.069}}, "measured": ["The measured highest infrared-active phonon that isn't an LO mode is 408 cm⁻¹, at room temperature, by infrared reflectivity, on a single crystal (Dubrovin et al., arXiv:2110.13026, 2021).", "A measured frequency includes anharmonicity, which a harmonic one leaves out, and a mode that the measurement doesn't see can lie higher.", "Measured: Debye temperature 437 K (from elastic constants, quoted as experimental).", "Measured: Debye temperature 437.3 K (cubic perovskite, 295 K, from elastic constants, from Hill-average sound velocities, ultrasonic pulse).", "Measured: highest zone-centre phonon 408.1 cm⁻¹ (single crystal, infrared reflectivity at room temperature)."], "ground_state": {"method": "r²SCAN", "program": "dft", "energy_above_hull_meV_per_atom": 0, "magnetic_order": "none"}, "notes_on_the_results": {"notes": ["The zone's boundary is listed only where a wave doubles the cell. The softest mode there has 100% of its kinetic energy on F. F moves furthest."]}, "run_times": {"this_property": ["r²SCAN single point, 25 runs: from 5 s (5 atoms, 128 k-points) to 21 s (20 atoms, 32 k-points) on 4 vCPUs (AMD EPYC), summing to 6.3 min.", "r²SCAN single point, 14 runs (40 atoms, 16 k-points): 11 to 17 s each on 16 vCPUs (AMD EPYC), summing to 3.1 min.", "r²SCAN DFPT permittivity and Born charges with their ground state (5 atoms, 128 k-points, further k-points of its own for the field's response): 7 s on 4 vCPUs (Intel Xeon Platinum 8259CL).", "phonopy, phonon spectrum and thermal properties from given force constants (5 atoms): 3 s on 4 vCPUs (AMD EPYC).", "phonopy, phonon density of states from given force constants (5 atoms): 6 s on 4 vCPUs (AMD EPYC).", "phonopy, phonon dispersion from given force constants (5 atoms): 2 s on 4 vCPUs (AMD EPYC).", "Together these used 77 vCPU-minutes."]}}